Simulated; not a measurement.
{"formula": "HgCd2SeS2", "space_group": "Cmc2_1", "property": "point defect", "of": {"defect": "Li on Hg's site"}, "method": {"name": "HSE06 supercell at one k-point, with the atoms held where r²SCAN+rVV10 left them after a search in PBEsol, and corrected for its size", "program": "VASP 6.6.1, with our DFT code for the band gap and the permittivities, and pydefect 0.10.1 for the correction", "known_error": "Only two deep acceptors' levels were checked, which were 0.06 and 0.13 eV deeper than measured; it binds localised holes less deeply than our study in r²SCAN, by up to 2 eV in the widest gaps."}, "notes": ["Charges from +1 to −1 were calculated, in a supercell of 48 atoms whose images lie 10.0 Å apart. There, at one mean-value k-point, away from Γ, VASP relaxed ten defect structures with PBEsol, and then, with r²SCAN+rVV10, the best at each charge that the defect held. A relaxation stops, often at its first step in the second functional, once it is predicted to gain under 4 meV more in the first or 8 meV in the second, and that gain is counted. One that runs out of steps may have up to 50 meV left. The size correction (after Kumagai and Oba) uses a static permittivity of 11.2 to 13.3 by axis.", "Only the nearest neighbours are listed, so longer bonds may be left out.", "A shallow level's depth isn't the hybrid's own, since the model takes its mass and permittivity from the study in r²SCAN.", "The remaining notes are on the crystal's structure and ground state.", "Without spin–orbit coupling, a narrow gap in r²SCAN+rVV10 of a compound of Sb, Te, Hg or Tl can be too wide as well as too narrow."], "structure": {"cell": {"a": 12.623, "b": 7.278, "c": 6.87}, "sites": [["Hg", "4a", 0, 0.1774, 0], ["Cd", "8b", 0.1722, 0.3383, 0.4831], ["Se", "4a", 0, 0.1718, 0.6115], ["S", "8b", 0.1696, 0.3363, 0.114]], "relaxed_in": "r²SCAN+rVV10", "starting_structure": "a calculated one from the Alexandria database"}, "values": {"host_band_gap_eV": 1.39, "stable_charges": [0, -1], "further_charges_may_be_stable": true, "transition_levels": [{"charges": "0/-1", "above_valence_band_eV": 0.05, "below_conduction_band_eV": 1.34, "kind": "shallow acceptor"}]}, "ground_state": {"method": "r²SCAN+rVV10", "program": "our DFT code", "energy_above_hull_meV_per_atom": 29, "magnetic_order": "none"}, "notes_on_the_results": {"notes": ["VASP then ran HSE06 on three of the defect's structures and on the perfect cell, with the atoms held. Those are the states that were stable in r²SCAN or might become so, and the hybrid hasn't tested any other charge. The valence-band top is the perfect cell's highest level, moved by r²SCAN's step from its k-point to the true top, and the gap of 1.4 eV is HSE06's by our DFT code. These values leave out spin–orbit coupling, which narrows the ground state's gap by 0.03 eV.", "As the Fermi level rises through the gap, the defect's charge goes from 0 to −1. (0/−1) is shallow: no deeper state of its hole was found, and a hydrogen-like model with a calculated band mass of 0.57 free-electron masses binds it by roughly 0.053 eV. No positive state was found to be stable in the gap (but no starting structure put a second hole into the first one's distortion).", "Counting from the valence-band top, the study from r²SCAN+rVV10's energies, in the same gap, has (0/−1) at 0.10 eV. That study's energy at a charge of 0 isn't plain r²SCAN's, whose self-interaction tends to spread a carrier. The trapped hole's energy is taken from its orbital, as calculated in the same structure without that carrier.", "At a charge of −1, it has 2 S at 2.42 Å and 2 Se at 2.56 Å, where Hg had 2 S at 2.56 Å and 2 Se at 2.66 Å."]}, "run_times": {"this_property": ["Our DFT code, r²SCAN single point, 2 runs (12 atoms): 14 s (36 k-points) and 27 s (120 k-points) on 4 vCPUs (AMD EPYC).", "Our DFT code, r²SCAN single point with band energies (12 atoms, 72 k-points, bands at 84 k-points): 18 s on 16 vCPUs (AMD EPYC).", "Our DFT code, r²SCAN single point with band energies (12 atoms, 72 k-points, bands at 4 k-points): 24 s on 4 vCPUs (AMD EPYC).", "Our DFT code, HSE06 single point (12 atoms, 60 k-points): 1.8 min on 16 vCPUs (AMD EPYC).", "Our DFT code, r²SCAN single point with band energies (12 atoms, 64 k-points, bands at 4 k-points): 17 s on 4 vCPUs (AMD EPYC).", "Our DFT code, r²SCAN DFPT Γ-point phonons, permittivity and Born charges with their ground state (12 atoms, 72 k-points, further k-points of its own for the field's response): 1.8 min on 16 vCPUs (AMD EPYC).", "pydefect, finite-size charge corrections, 14 runs: 2 to 3 s each on 4 vCPUs, summing to 31 s.", "Its runs, timed or not, include those on the perfect crystal, and the semilocal search for the defect's structures."]}}